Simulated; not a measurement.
{"formula": "C10H8MnO6", "space_group": "C2/c", "property": "lattice thermal conductivity", "of": {"temperature_K": 600}, "method": {"name": "the phonons' Boltzmann equation with three-phonon, four-phonon and isotope scattering but none by spins, and wave-like tunnelling between branches, on forces from r²SCAN+rVV10", "program": "The DFT code, phono3py 4.13 and FourPhonon 1.3, with our own scripts for the force constants", "known_error": "In our tests near 300 K, some in PBEsol, crystals that were too anharmonic for this method or had imaginary modes came out at 0.3 to 4 times the measured value."}, "notes": ["The forces are those of the antiferromagnetic state that was calculated, at 0 K. Heat that the spins carry is left out, and so is their scattering of phonons. That scattering would lower the lattice's part, above all where the spins are disordered. In our test at 300 K, MnF₂, MnO and MnTe, and NiO and Fe₂O₃ with a U, came out at 0.7 to 1.4 times their measured conductivities, but Cr₂O₃ at 3.4 times.", "An element's sites are numbered in the order in which the structure lists them.", "Wavevectors q are in the reciprocal axes of the conventional cell.", "The remaining notes are on the crystal's structure and ground state.", "Without a U, the gap in r²SCAN+rVV10 of a compound with moments on an open d shell can be several times too narrow.", "r²SCAN+rVV10 can choose the wrong magnetic order, or give one to a crystal that really has none."], "caution": "Some of these results are doubtful; see the notes after them.", "structure": {"cell": {"a": 16.601, "b": 8.506, "c": 7.215, "beta": 98.23}, "sites": [["Mn", "4e", 0, 0.0892, 0.25], ["H", "8f", 0.0469, 0.3945, 0.0245], ["H", "8f", 0.1336, 0.5066, 0.1258], ["H", "8f", 0.1465, 0.3256, 0.006], ["H", "8f", 0.2453, 0.1019, 0.7907], ["C", "8f", 0.1011, 0.1282, 0.6085], ["C", "8f", 0.1092, 0.3889, 0.0947], ["C", "8f", 0.1759, 0.1952, 0.5478], ["C", "8f", 0.1767, 0.2787, 0.3794], ["C", "8f", 0.2492, 0.168, 0.6644], ["O", "8f", 0.0313, 0.1619, 0.5206], ["O", "8f", 0.1051, 0.3041, 0.2648], ["O", "8f", 0.1093, 0.0363, 0.747]], "relaxed_in": "r²SCAN+rVV10", "starting_structure": "a measured one from the Crystallography Open Database"}, "values": {"conductivity_W_per_m_K": null}, "ground_state": {"method": "r²SCAN+rVV10", "program": "dft", "energy_above_hull_meV_per_atom": 239, "magnetic_order": "antiferromagnetic"}, "notes_on_the_results": {"notes": ["The conductivity isn't settled, since the calculation gives its phonons a mean width of 45.3% of their frequencies, counting none as over 100%, which is too wide for the method, whose limit is 8%. That width may be the method's error, since the crystal has stiff bonds, with phonons up to 3208 cm⁻¹, and where such bonds swing, as in a molecular ion, this method can overstate four-phonon scattering. Without four-phonon scattering, whose calculated rates are unsure once they are so high, the mean width would be 6.3%. The fitted force constants give no imaginary phonon.", "The solution itself came to 4.04 W/(m K), as a mean over directions. That and the figures below may be far off, and count as no values. In our tests, crystals that were too anharmonic mostly came out at 0.4 to 0.9 times their measured conductivities, but CuI at 4 times. The force constants were fitted to the forces in 70 randomly displaced supercells, with Born charges found by perturbation theory with PBEsol+U, on the crystal as relaxed in that, with a U of 3.9 eV on Mn.", "By direction, the solution came to 4.77 W/(m K) along a, 3.80 along b and 3.78 along c, and its principal values are 3.15, 3.80 and 5.15. The lowest lies 26° from the normal to a and b.", "The heat capacity is 2.69 MJ/(m³ K). In displacements as large as classical thermal motion's, the cubic forces are 17% of the harmonic ones. The strongest bonds set that figure, which says little of a loosely held atom. Over all the modes, most of which carry little heat, the phonons' widths are on average 45.3% of their frequencies, and would be 6.3% without four-phonon scattering. Four-phonon collisions make 72% of the scattering of those that carry the heat.", "Half of the heat is carried by phonons below 48 cm⁻¹, and nine tenths below 872, in a spectrum that reaches 3208 and whose widest gap runs from 1635 to 3008. Half is carried by free paths of over 0.30 nm, in modes that hold 1.2% of the heat capacity. Half is carried by phonons that are faster than 1.8 km/s, and half by those that live longer than 0.20 ps. These medians follow whichever modes still carry the heat, so more scattering can raise them.", "By frequency, in steps of 200 cm⁻¹ from zero, the shares of the heat are 78, 6, 2, 1, 3, 0, 2 and 8%. By branch, counted from the lowest at each wavevector, the first 6 carry 23, 20, 6, 3, 2 and 6%, and the other 144 together 40%.", "These are the 8 modes with the largest shares of the heat on this mesh of 90 wavevectors, each with its number of equivalent wavevectors, its frequency, speed and lifetime, and their joint share: branch 1 at q = (1/3, 0, 0), ×2, 14 cm⁻¹, 2.4 km/s, 2.6 ps, 9.2%; branch 2 at q = (0, 1/3, 0), ×2, 30 cm⁻¹, 2.1 km/s, 0.59 ps, 4.2%; branch 2 at q = (0, 0, 1/5), ×2, 21 cm⁻¹, 2.4 km/s, 0.60 ps, 3.4%; branch 1 at q = (1/3, 1/3, −1/5), ×4, 21 cm⁻¹, 1.8 km/s, 0.44 ps, 2.8%; branch 2 at q = (1/3, 1/3, 0), ×4, 28 cm⁻¹, 1.9 km/s, 0.28 ps, 2.5%; branch 6 at q = (2/3, 0, 2/5), ×2, 76 cm⁻¹, 3.2 km/s, 0.35 ps, 2.4%; branch 3 at q = (0, 0, 1/5), ×2, 24 cm⁻¹, 2.6 km/s, 0.33 ps, 2.3%; branch 1 at q = (1/3, 0, −1/5), ×2, 18 cm⁻¹, 1.9 km/s, 0.72 ps, 2.2%. The modes nearest Γ also stand for the longer waves that the mesh misses, so their shares, and those of the lowest frequencies, depend on the mesh. The four-phonon rates are sampled at random, so the lifetime and share of a mode that is scattered mostly that way can be far off.", "It would be 5% higher without four-phonon scattering, the same with one isotope of each element, and the same by relaxation times, which treat every collision as resisting the flow. Tunnelling between modes gives 99% of it, or 4.0 W/(m K), which is left out of the shares of the heat above. In grains of 100 nm, whose walls scatter every phonon, it is 4.04 W/(m K), or 100% as much. That includes 4.0 W/(m K) of tunnelling, which was calculated again with the walls' scattering added to the modes' widths. Of the heat in those grains, tunnelling aside, half is carried below 51 cm⁻¹ and nine tenths below 872, and the lowest three branches carry 48%. With tunnelling, the conductivity within such a grain is 4.77 W/(m K) along a, 3.81 along b and 3.78 along c. Tunnelling isn't calculated again for the mean values without four-phonon scattering and with one isotope of each element, but is held at 4.0 W/(m K).", "By the fitted force constants, the lowest optical mode at Γ is 54 cm⁻¹, with 53% of its kinetic energy on C (30% on C2), 25% on O (14% on O2), 12% on Mn and 10% on H; and the lowest mode of the waves that double the cell, at q = (1/2, 1/2, 1/2), is 23 cm⁻¹, with 54% of its kinetic energy on C (16% on C2 and 11% on C4) and 32% on O (15% on O2). Under 40 cm⁻¹ the fit can be off by tens of cm⁻¹, and can hide a weak instability. A mode can be low because its atoms are heavy, so these shares needn't show which atom is held most loosely.", "At 600 K its phonons are strongly damped. Heat then also shifts their frequencies, which is left out, and can change the value by a third or more. The widths and the four-phonon share may be too high, and the conductivity too low, since the crystal has stiff bonds, with phonons up to 3208 cm⁻¹, and where such bonds swing, as in a molecular ion, this method can overstate four-phonon scattering. Hydrogen's zero-point motion is large, and its effect on the force constants is left out. In our test, r²SCAN gave LiH 1.5 times its measured conductivity, and NaH 3 times a pressed pellet's.", "In its harmonic spectrum, by frozen waves, a mode at Γ or on the zone's boundary is too soft, beside the calculation's noise, to be sure of its frequency or that it's real."]}, "run_times": {"this_property": ["Drawing of randomly displaced supercells: 9 s on 4 vCPUs (Intel Xeon).", "r²SCAN+rVV10 single point, 74 runs (spin-polarised): from 15 s (150 atoms, 4 k-points) to 2.6 min (250 atoms, 12 k-points) on 16 vCPUs, summing to 49 min.", "PBEsol+U single point, 2 runs (50 atoms, spin-polarised): 15 s (24 k-points) and 23 s (80 k-points) on 16 vCPUs (AMD EPYC).", "PBEsol+U relaxation, 2 runs (50 atoms, 24 k-points, spin-polarised): 13 s (2 steps) and 53 s (15 steps) on 16 vCPUs (AMD EPYC).", "PBEsol+U single point with band energies, 2 runs (50 atoms, 80 k-points, spin-polarised): 37 s (bands at 6 k-points) and 45 s (bands at 49 k-points) on 16 vCPUs (AMD EPYC).", "PBEsol+U DFPT permittivity and Born charges with their ground state (50 atoms, 36 k-points, further k-points of its own for the field's response, spin-polarised): 63 s on 16 vCPUs (AMD EPYC).", "phono3py and FourPhonon, phonon Boltzmann transport with three-phonon scattering and randomly sampled four-phonon processes, after a fit of force constants to given forces (50 atoms, 90 three-phonon q-points): 30 min on 16 vCPUs (AMD EPYC).", "Together these used 22 vCPU-hours."]}}